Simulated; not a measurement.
{"formula": "Bi4GeTe7", "space_group": "P-3m1", "property": "relaxed structure and ground state", "method": {"name": "r²SCAN", "program": "VASP 6.6.1", "in_general": "The crystal is relaxed with density functional theory in VASP, a plane-wave PAW code, using r²SCAN, a meta-GGA functional, with spin. DFT starts from a learned potential's guess (PET-MAD or PET-OMat) where that lies near the starting structure, and from the starting structure too where the guess goes far. A few collinear magnetic orders are tried wherever a moment survives, and the relaxation keeps the starting symmetry unless such an order lowers it. All this is at 0 K, for perfectly ordered crystals, without zero-point energy, spin–orbit coupling, a Hubbard U or long-range dispersion forces. VASP gives the energies, forces and stresses, and our own optimiser moves the atoms and the cell, with the stress corrected for the finite cutoff.", "caveats": ["Spin–orbit coupling, which is left out, may narrow or close this gap. In our tests on 266 insulators with bismuth, pooled over methods from PBE and r²SCAN to hybrids and G₀W₀, it took 0.45 eV off the gap in the median, and up to 1.7.", "The real crystal has Ge and Bi partly mixed. This is an ordered model of it."]}, "values": {"volume_Å3_per_atom": 34.8, "density_g_per_cm3": 7.16, "formation_energy_eV_per_atom": -0.224, "cohesive_energy_eV_per_atom": 2.63, "band_gap_eV": 0.99, "least_direct_gap_eV": 0.99, "magnetic_order": "none"}, "structure": {"cell": {"a": 4.382, "c": 25.11}, "sites": [["Bi", "2d", "1/3", "2/3", 0.1492], ["Bi", "2d", "1/3", "2/3", 0.4178], ["Ge", "1a", 0, 0, 0], ["Te", "1b", 0, 0, 0.5], ["Te", "2c", 0, 0, 0.2178], ["Te", "2d", "1/3", "2/3", 0.6509], ["Te", "2d", "1/3", "2/3", 0.9341]], "relaxed_in": "r²SCAN", "starting_structure": "a calculated one from the Materials Project", "before_relaxation": {"space_group": "P-3m1", "cell": {"a": 4.383, "c": 24.914}, "sites": [["Bi", "2d", "1/3", "2/3", 0.1505], ["Bi", "2d", "1/3", "2/3", 0.4173], ["Ge", "1a", 0, 0, 0], ["Te", "1b", 0, 0, 0.5], ["Te", "2c", 0, 0, 0.2199], ["Te", "2d", "1/3", "2/3", 0.652], ["Te", "2d", "1/3", "2/3", 0.9335]]}}, "notes_on_the_results": {"notes": ["Relaxed Bi₄GeTe₇: space group P-3m1, 12 atoms in the primitive cell, 34.80 Å³ per atom, 7.16 g/cm³", "Neighbours: Bi1 and Bi2 have 6 Te at 3.06 to 3.28 Å [BiTe₆ octahedron, angles 84 to 92°]. Ge has 6 Te at 3.02 Å [GeTe₆ octahedron]. Te1 has 6 Bi at 3.27 Å. Te2 and Te3 have 3 Bi at 3.06 Å. Te4 has 3 Ge at 3.02 Å and 3 Bi at 3.28 Å.", "The strongest bonds, judged by their lengths, form layers, and the shortest contact between those is Te–Te at 4.15 Å.", "Formation energy: −0.224 eV per atom, from rhombohedral Bi (space group R-3m), Ge (space group Fd-3m) and trigonal Te (space group P3_121).", "Magnetism: no moments survive from a start with parallel spins.", "Band gap (r²SCAN): 0.99 eV, direct, at A. Spin–orbit coupling, which is left out, may narrow or close this gap. In our tests on 266 insulators with bismuth, pooled over methods from PBE and r²SCAN to hybrids and G₀W₀, it took 0.45 eV off the gap in the median, and up to 1.7."]}, "run_times": {"this_calculation": ["VASP, r²SCAN single point (12 atoms, 25 k-points, spin-polarised, light settings): 3.1 min on 4 vCPUs (Intel Xeon).", "The learned potential PET-OMat, finite-difference Hessian to precondition DFT's relaxation, 2 runs (12 atoms): 8 to 11 s each on 4 vCPUs (AMD EPYC).", "VASP, r²SCAN relaxation, 2 runs (12 atoms): 3.8 min (25 k-points, 4 steps) and 4.9 min (98 k-points, 3 steps) on 16 vCPUs (AMD EPYC).", "VASP, r²SCAN single point with band energies (12 atoms, 98 k-points, bands at 52 k-points): 6.1 min on 16 vCPUs (AMD EPYC).", "Together these used 4.2 vCPU-hours."]}}